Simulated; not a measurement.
{"formula": "CrNi4Cu", "space_group": "P4/mmm", "property": "relaxed structure and formation energy", "method": {"name": "r²SCAN", "program": "dft", "known_error": "On magnetic metals in our tests, it missed measured formation enthalpies by 0.08 eV per atom and volumes by 2% on average. Its competing phases and elements may have used any of our builds. Put on one zero, their energies agreed within 0.13 meV per atom in nine of ten, but about one magnetic run in fifty ended in another state."}, "notes": ["A learned potential took the relaxation's first steps, and DFT finished it. No distortion of lower symmetry was looked for, except any that an order of spins or orbitals brings, so the crystal may be unstable against one.", "The hull is built from a list of measured and predicted phases of these elements, in the same method. Most of those were relaxed by a learned potential and then loosely by DFT, which in a few left the potential's cell as it was.", "In our tests the cohesive energies of 22 transition metals missed by 0.4 eV per atom on average, and a compound carries its elements' errors in proportion.", "The states at the Fermi level are averaged over about 0.1 eV.", "A label such as Ni1 counts that element's sites, in the structure's order.", "The formation energy is relative to antiferromagnetic bcc Cr, ferromagnetic fcc Ni and fcc Cu.", "Our list of phases has no other structure of this formula, so none was compared.", "r²SCAN puts the magnetic metals Cr, Fe and Co too low in energy beside many of their compounds, so one that has been made can seem unstable, most of all where that element is among its competing phases. In our tests, the formation energies of CoSb, Co₂P, Zr₂Co, HfCo₂, FeGe, FeSi and Cr₃Si lay about 0.1 to 0.2 eV per atom above measured ones, but those of Pt's alloys with Cr or Fe (CrPt₃, FePt, FePt₃ and Fe₃Pt) lay about as far below.", "r²SCAN can give a metal moments that are too large, or that the real one lacks, and can choose the wrong order."], "structure": {"cell": {"a": 2.489, "c": 10.628}, "sites": [["Cr", "1a", 0, 0, 0], ["Ni", "2g", 0, 0, 0.3336], ["Ni", "2h", 0.5, 0.5, 0.1737], ["Cu", "1d", 0.5, 0.5, 0.5]], "relaxed_in": "r²SCAN", "before_relaxation": {"source": "a calculated one from the Alexandria database", "space_group": "P4/mmm", "cell": {"a": 2.477, "c": 10.817}, "sites": [["Cr", "1a", 0, 0, 0], ["Ni", "2g", 0, 0, 0.3305], ["Ni", "2h", 0.5, 0.5, 0.1655], ["Cu", "1d", 0.5, 0.5, 0.5]]}}, "values": {"formation_energy_eV_per_atom": 0.042, "energy_above_hull_meV_per_atom": 42, "cohesive_energy_eV_per_atom": 4.29, "band_gap_eV": 0.0, "states_at_fermi_level_per_eV_per_atom": 1.07, "unenhanced_sommerfeld_coefficient_mJ_per_K2_per_mol_of_atoms": 2.52, "density_g_per_cm3": 8.84, "volume_Å3_per_atom": 10.97, "magnetic_order": "ferrimagnetic", "kind_of_order_is_decided_in_this_method": true, "net_moment_μB_per_formula_unit": 1.56, "dimensions_of_bonding": 3, "is_polar": false, "nearest_neighbours_Å": {"Ni–Ni": 2.45, "Cr–Cr": 2.49, "Cu–Cu": 2.49}, "neighbours": {"Cr": "4 Cr at 2.49 Å and 8 Ni at 2.55 Å [cuboctahedron]", "Ni1": "8 Ni (4 at 2.45 and 4 at 2.49 Å) and 4 Cu at 2.49 Å [cuboctahedron]", "Ni2": "8 Ni (4 at 2.45 and 4 at 2.49 Å) and 4 Cr at 2.55 Å [cuboctahedron]", "Cu": "4 Cu at 2.49 Å and 8 Ni at 2.49 Å [cuboctahedron]"}, "lowest_mixture_of_other_formulas": [{"formula": "Ni", "share_of_atoms": 0.667}, {"formula": "Cr", "share_of_atoms": 0.167}, {"formula": "Cu", "share_of_atoms": 0.167}], "energy_above_that_mixture_meV_per_atom": 42}, "run_times": {"relaxation_and_ground_state": ["The learned potential PET-OMat, first guess at the structure, which DFT may not use (6 atoms): 9 s on 4 vCPUs (AMD EPYC).", "r²SCAN single point, 32 runs: from 7 s (6 atoms, 676 k-points, light settings) to 32 s (12 atoms, 338 k-points, spin-polarised, light settings) on 4 vCPUs (AMD EPYC), summing to 11 min.", "r²SCAN single point, 2 runs (12 atoms, spin-polarised): 13 s (726 k-points) and 22 s (392 k-points, light settings) on 16 vCPUs (AMD EPYC).", "r²SCAN relaxation (6 atoms, 576 k-points, spin-polarised, 5 steps): 29 s on 4 vCPUs (AMD EPYC).", "r²SCAN relaxation, 6 runs (spin-polarised): from 11 s (6 atoms, 576 k-points, 6 steps) to 36 s (12 atoms, 312 k-points, 9 steps) on 16 vCPUs (AMD EPYC), summing to 2.1 min.", "r²SCAN single point, 12 runs (12 atoms, spin-polarised, light settings): from 17 s (384 k-points) to 2.3 min (288 k-points) on 16 vCPUs (AMD EPYC), summing to 8.6 min.", "r²SCAN single point, 9 runs (spin-polarised, light settings): from 28 s to 2.6 min (both of those: 6 atoms, 576 k-points) on 4 vCPUs (AMD EPYC), summing to 14 min.", "r²SCAN single point, with its SCF unconverged (12 atoms, 288 k-points, spin-polarised, light settings): 5.5 min on 4 vCPUs (AMD EPYC).", "r²SCAN relaxation (12 atoms, 288 k-points, spin-polarised, 9 steps): 2.5 min on 16 vCPUs (AMD EPYC).", "r²SCAN single point with band energies (12 atoms, 726 k-points, bands at 164 k-points, spin-polarised): 26 s on 16 vCPUs (AMD EPYC).", "Together these used 5.9 vCPU-hours."]}}